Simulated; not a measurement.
{"defect": "a dangling bond on Ga, backed by two As and one O", "passivant": "Zn in place of the Ga", "place": "0.4 Å into the In₀.₅Ga₀.₅As from interface 1, the upper cation-terminated (001) face of In₀.₅Ga₀.₅As under Al₂O₃", "stack": "Al₂O₃ on cation-terminated In₀.₅Ga₀.₅As(001)", "series": ["one dangling bond's passivants (at H114, a dangling bond on Ga, backed by two As and one O) in a stack of Al₂O₃ on cation-terminated In₀.₅Ga₀.₅As(001), by the passivant"], "model": "The clean cell has 262 atoms and is 11.8 × 11.7 Å in the plane. It repeats 19 Å of In₀.₅Ga₀.₅As and 13 Å of amorphous Al₂O₃, with no vacuum. The cell is a periodic stack of 19 Å of In₀.₅Ga₀.₅As(001), at its own r²SCAN lattice in the plane, and 13 Å of amorphous Al₂O₃, of about 3.2 g/cm³. The alloy is ordered, with In and Ga in alternate planes that are normal to the interface. The channel's two faces have 19 In–O, 14 Ga–O and 2 Ga–H bonds. The film has just enough oxygen to close every shell. The learned potentials NEP89 and PET-MAD melted the film and cooled it over about 140 ps, with restraints that kept the faces' chosen bonds, the layers and a small dipole, and kept it from crystallising. It was chosen from several such quenches for a clean gap and a weak field in the channel, in r²SCAN. r²SCAN made and undid 12 defects in it, to let it settle, and relaxed its atoms and its period. A real interface has many local structures, and this is only one model. The disorder of so small a cell leaves a built-in field of about 0.5 V/nm in the film, in HSE06, which shifts its levels with depth.", "method": "Plane-wave PAW DFT in our DFT code, with waves that fade out about a cutoff of 510 eV and end at 561, the one k-point (¼, ¼, ¼) and 0.01 eV of Gaussian smearing. The meta-GGA r²SCAN and the screened hybrid HSE06 each relaxed all the atoms, at a fixed lattice. The learned potential PET-MAD, which knows no charge, relaxed 10 starts of the bare defect and 14 with the passivant, and proposed their forms. Rough neutral single points, and then the relaxed states' orbitals, suggested which charges could be stable with the Fermi level between about -1.6 and 2.5 eV on HSE06's scale below. No charge past ±4 was tried, nor past ±2 in a cell that differs from the clean one only by an O atom or an added H. r²SCAN relaxed the likeliest forms, and any that were built by rule, with the charge +1, 0 or −1 when bare and +2, +1 or 0 with the passivant. HSE06 relaxed the lowest of them, and further starts. Each charge's lowest state was then solved again with a free spin and a search for lower electronic states. A charge counts only if it stays at the defect, and its periodic images are removed by this study's own solution of Komsa and Pasquarello's model for layered dielectrics. The single points are only of the charges that HSE06 holds. So small a cell can't show a shallow level. A layer's band edges are calculated apart, in the same functional on a k-mesh, and lined up by the potential at its inner atoms. They are the bulk material's, and lack a thin layer's confinement, though a monolayer's are those of the lone sheet. A crystal's have r²SCAN's shift from spin–orbit coupling, which nothing else has, and a glass's lie in the tails of its bands. No energy has vibrations or temperature.", "known_errors": "Against 10 measured activation energies of H₂'s reaction with dangling bonds and of the H's loss, with zero-point terms, HSE06 was 0.35 eV off on average (16% of their size). That missed our marks, but beat predicting no change between like cases. The others' mean misses were: HISS 0.36 eV (17%), r²SCAN 0.39 eV (18%). At the Si and Ge of a channel, its barriers counted from H₂ in the gas were on average 0.33 eV too low (21%), and its energies to free an H atom 0.48 eV too high (18%). Some of the measured barriers count from H₂ dissolved in the oxide, which could move that first error by 0.1 eV (6%) either way. Those are all in Si, SiGe, SiC or SiO₂, and no other material's, passivant's or step's energy was checked. r²SCAN's anharmonic X–H stretches were on average 2.6% from 12 measured ones, some of them on free surfaces. That failed our check, as it did no better between like cases than predicting no change. Against 10 measured levels of dangling bonds at Si and SiC under SiO₂, HSE06 was 0.58 eV off on average (28% of the gap). That failed our check, as it did no better between like cases than predicting no change. On Si its +1/0 levels were on average 0.31 eV too low (28%), and its 0/−1 levels 0.13 eV too high (12%). On SiC those of a C adatom over a second-layer C, which may not be the measured centre, were 2.01 eV too high (62%). Against 46 measured levels of main-group defects in bulk crystals, placed in the middle of such stacks' channels, HSE06 gave a value for 43, and was 0.13 eV off on average (7% of the gap). That missed our marks, but beat predicting no change between like cases. Against 24 measured levels of transition metals placed likewise, HSE06 was 0.18 eV off on average (13% of the gap). That passed our check. Against 9 measured levels in insulators, which are less surely assigned, HSE06 gave a value for 7, and was 0.54 eV off on average (8% of the insulator's calculated gap), mostly too low. That missed our marks, but beat predicting no change between like cases. Against 36 measured valence offsets at insulators, HSE06 was 0.73 eV off on average (36% of their size), mostly too low. That missed our marks, but beat predicting no change between like cases. HSE06's isotropic hyperfine couplings were a median of 22% from 9 measured ones. That missed our marks, but beat predicting no change between like cases. This stack's HSE06 barrier for holes from In₀.₅Ga₀.₅As into amorphous Al₂O₃, as a mean over its interfaces, is 0.50 eV (19%) under one laboratory's measurement. This stack's HSE06 barrier for electrons from the valence edge of In₀.₅Ga₀.₅As into amorphous Al₂O₃, as a mean over its interfaces, is 0.08 eV (2%) under the median of 2 laboratories' measurements. A 4×4 k-mesh moved r²SCAN's formation energies of seven defects by up to 0.03 eV (about 1%) in a stack on Si that is 12 Å wide, and a Si vacancy's by 0.18 eV (about 5%) in one of 11 Å. The search for forms had one round unless the method says two, and it can miss a lower one, above all in a glass. After one round, a harder search put some charge over 0.1 eV lower in r²SCAN in 18 of 70 random defects, by 0.55 eV on average (19% of those formation energies) and up to 1.3. After two, a third round did so in 8 of 50 others, by 0.47 eV on average (23% of those formation energies) and up to 1.0. A state with fewer than two unpaired electrons had our DFT code's light search for lower electronic states, and its standard one lowered none of 180 such states. In 139 defects, VASP's r²SCAN levels on the same structures differed by 0.02 eV on average (0.8% of the first layer's HSE06 gap). In 73 cases drawn at random, a wider search from another seed found a passivated form over 0.1 eV lower in r²SCAN for 21, by up to 3.44 eV (74% of its binding energy). In 69 cases, VASP's r²SCAN binding energy on the same structures differed by 0.03 eV on average (0.5%).", "notes": ["Bare: At a level outside the gap of In₀.₅Ga₀.₅As, one of the two charges would in time give its carrier to those bands. It stays at the defect here, since this thin cell's gap is wider or its own atoms hold it.", "With the passivant: Other charges were tried only in r²SCAN, which gave none that HSE06 took up. This cell can't show a shallow level."], "conventions": "Edges, levels and orbitals count from each functional's own valence edge of In₀.₅Ga₀.₅As, where that layer comes nearest to the bare defect. A built-in field makes that edge vary with depth, which moves any energy that changes the charge. A binding energy is what it takes to remove the passivant, and a reaction energy is negative where passivation gives energy off. A solid element has its r²SCAN structure, a dense k-mesh, and no spin unless it's Cr, Mn, Fe, Co or Ni. A hybrid's energy for a metal is a doubtful zero, as the program often warned there of an unstable state, and its search lowered Co and Ni by 0.1 to 0.3 eV an atom. An energy at an edge or at mid-gap has the Fermi level there in In₀.₅Ga₀.₅As, and each defect in its lowest held charge. Atoms keep their numbers in the clean stack, added ones follow those, and z runs across the layers. Each near atom is at its periodic image nearest the defect, so a bond may cross the cell's edge. An IAO charge is an atom's charge in our DFT code's intrinsic atomic orbitals.", "band_edges_eV": {"HSE06": {"In₀.₅Ga₀.₅As": {"valence": 0.0, "conduction": 0.52}, "amorphous Al₂O₃": {"valence": -2.36, "conduction": 3.07}}, "HISS": {"In₀.₅Ga₀.₅As": {"valence": 0.0, "conduction": 0.84}, "amorphous Al₂O₃": {"valence": -2.87, "conduction": 3.64}}, "TASK": {"In₀.₅Ga₀.₅As": {"valence": 0.0, "conduction": 0.83}, "amorphous Al₂O₃": {"valence": -1.9, "conduction": 4.22}}, "r²SCAN": {"In₀.₅Ga₀.₅As": {"valence": 0.0, "conduction": 0.19}, "amorphous Al₂O₃": {"valence": -1.74, "conduction": 2.63}}, "G₀W₀ from HSE06, in the bulk crystal, on HSE06's scale, with no like correction to the defect's levels": {"known_error": "G₀W₀'s edges aren't shown to be better than the hybrids'. It has no vertex terms or vibrations, its gap of Si is 1.41 eV, or 26% over the 1.12 measured at room temperature, and a start from r²SCAN made seven crystals' gaps 6 to 15% narrower.", "In₀.₅Ga₀.₅As": {"valence": -0.53, "conduction": 0.14}}}, "reaction_energy_at_mid-gap_eV": {"exchanging atoms with hcp Zn and α-Ga": {"HSE06": -0.24, "HISS": -0.32, "r²SCAN": -0.22}}, "effect on the gap of In₀.₅Ga₀.₅As": {"bare, it has the charge +1 across the gap, as a fixed charge or an ionised donor; with the passivant, it is neutral across the gap": ["HSE06", "HISS", "r²SCAN"]}, "lowest_held_charges_as_the_Fermi_level_rises_through_that_gap": {"bare": {"HSE06": ["+1"], "HISS": ["+1"], "TASK": ["+1", "0"], "r²SCAN": ["+1"]}, "passivated": {"HSE06": ["0"], "HISS": ["0"], "r²SCAN": ["0"]}}, "charge_transition_levels_eV": {"bare": {"+1/0": {"HSE06": 0.85, "HISS": 1.01, "TASK": 0.64, "r²SCAN": 0.56}, "0/−1": {"HSE06": 0.95, "HISS": 1.18, "TASK": 0.98, "r²SCAN": 0.73}}, "passivated": "No deep level was found."}, "agreement_of_the_functionals": {"all_give_the_reaction_with_the_elements_one_sign": true, "all_give_one_effect_on_the_gap": true}, "bare_at_mid-gap_in_HSE06": [{"charge": "+1", "net_spin_moment_mu_B": 0, "atoms": [{"atom": "Ga102", "bonds_angstrom": {"O108": 1.83, "As94": 2.405, "As93": 2.49}, "bond_angles_degrees": [114.0, 115.5, 127.2], "iao_charge": 0.63, "iao_charge_in_the_clean_stack": 0.43}], "largest_move_of_a_host_atom_angstrom": {"within 5 Å": 0.49, "beyond": 0.04}, "included_correction_for_periodic_images_eV": 0.05}], "passivated_in_HSE06": [{"charge": "0", "net_spin_moment_mu_B": 0, "atoms": [{"atom": "Zn263", "bonds_angstrom": {"O108": 1.908, "As94": 2.413, "As93": 2.496}, "bond_angles_degrees": [112.2, 113.3, 130.8], "iao_charge": 1.29}], "new_bonds_angstrom": {"As93–Zn263": 2.5, "As94–Zn263": 2.41, "O108–Zn263": 1.91}, "largest_move_of_a_host_atom_angstrom": {"within 5 Å": 0.13, "beyond": 0.04}, "included_correction_for_periodic_images_eV": 0.0, "near_atoms_angstrom": {"Zn263": [0.0, 0.0, 0.0], "O108": [-0.81, -1.2, 1.24], "As94": [1.84, -0.98, -1.22], "As93": [-0.91, 2.02, -1.14], "Al241": [-0.58, -1.13, 3.03], "In101": [-2.54, -2.25, 0.59], "Ga86": [0.45, -2.29, -2.81], "O182": [0.01, 0.52, 3.73], "In85": [-2.58, 0.64, -2.67], "O167": [-2.31, -0.38, 3.2], "As95": [-1.12, -3.57, -1.41], "O256": [1.0, -2.1, 3.41], "O231": [2.88, -0.08, 3.1], "In97": [3.69, -2.09, 0.32], "In81": [3.36, 0.64, -2.62], "As77": [-0.94, -0.77, -4.2], "Ga88": [0.45, 3.5, -2.65]}}], "charges_tried_and_not_held_with_the_passivant": {"r²SCAN": {"+2": "a hole lay in the stack's own filled states, wholly or in part", "+1": "a hole lay in the stack's own filled states, wholly or in part"}}, "run_times": ["r²SCAN relaxation in our DFT code, 6 runs (261 to 262 atoms): 158 to 300 s each on 16 vCPUs (AMD EPYC).", "search of the defect's forms with the learned potential PET-MAD, 2 runs (261 atoms): 109 to 201 s each on 16 vCPUs (AMD EPYC, Intel Xeon).", "r²SCAN single point with a search for lower states in our DFT code, 4 runs (261 to 262 atoms): 114 to 268 s each on 32 vCPUs (AMD EPYC).", "r²SCAN rough single points on the proposed forms in our DFT code, 3 runs (261 atoms): 97 to 143 s each on 16 vCPUs (AMD EPYC).", "HSE06 relaxation in our DFT code, 4 runs (261 to 262 atoms): 266 to 471 s each on 32 vCPUs (AMD EPYC).", "HSE06 single point with a search for lower states in our DFT code, 4 runs (261 to 262 atoms): 55 to 105 s each on one H200.", "HSE06 relaxation in our DFT code (261 atoms): 43 s on one H200.", "HISS single point with a search for lower states in our DFT code, 3 runs (261 atoms): 72 to 185 s each on one H200.", "HISS single point with a search for lower states in our DFT code, 2 runs (261 to 262 atoms): 70 to 74 s each on one H100.", "TASK single point with a search for lower states in our DFT code, 4 runs (261 to 262 atoms): 114 to 194 s each on 32 vCPUs (AMD EPYC).", "r²SCAN relaxation in our DFT code, 6 runs (261 atoms): 14 to 23 s each on one H100.", "r²SCAN single point with a search for lower states in our DFT code (261 atoms): 15 s on one H100.", "HSE06 relaxation in our DFT code (261 atoms): 22 s on one H100.", "HSE06 single point with a search for lower states in our DFT code (261 atoms): 70 s on one H100."]}